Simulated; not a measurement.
{"formula": "BaSr2In4", "space_group": "Immm", "property": "orbital make-up of the electronic states", "method": {"name": "r²SCAN, with Löwdin's projections of the states", "program": "our DFT code", "known_error": "In our tests on 61 crystals, our DFT code and VASP agreed within 0.05 eV on a centre and 1 point on a share nine times in ten, but another choice of orbitals often changes a share by 10 to 60% of itself, and typically moves a centre by 0.1 eV, or by 0.3 for an early metal's d and 0.7 for a metal's p."}, "notes": ["Our DFT code projects the states on free atoms' orbitals, made orthogonal by Löwdin's method, and our own script averages over energy, so counts and shares are approximate.", "A shell's centre is the mean energy of the middle 80% of its filled states, over all its element's atoms, and its marks are the means around their 10% and 90% points. Its count includes its share of the bonds, so a formally empty shell has one too.", "Energies are from the Fermi level, and states are counted down to −17 eV. A shell may have gaps between its marks, so its centre is a mean and needn't be a level. Weight in a distant band can pull a mark far out, and the centre too.", "Densities of states are of both spins, and are converged to about 5%, except beside narrow peaks and in dips. Those at the Fermi level are averaged over about 0.1 eV, so beside a steep edge they take in its tail.", "The rest of the states lies in shells that aren't named, such as most elements' outer s, or in no orbital, as between the atoms. Most metals' empty p shells aren't projected on, so their neighbours' counts and shares take in part of that weight.", "The empty d shells of Ba and Sr are projected on for the shares, and not for the counts.", "The d shells of Ba and Sr are wide enough to take in part of the neighbours' states, so their weight at the Fermi level can be too high.", "These states are calculated without spin–orbit coupling, which would split Ba 5p and In 5p."], "values": {"filled_shells": {"Ba 5p": {"electrons_per_atom": 6.0, "centre_eV": -13.82, "lower_mark_eV": -14.0, "upper_mark_eV": -13.5}, "In 5s": {"electrons_per_atom": 1.4, "centre_eV": -5.37, "lower_mark_eV": -7.0, "upper_mark_eV": -2.6}, "In 5p": {"electrons_per_atom": 2.6, "centre_eV": -1.64, "lower_mark_eV": -5.3, "upper_mark_eV": -0.3}}, "states_at_the_fermi_level_per_eV_per_atom": 0.49, "mean_states_per_eV_per_atom_in_ranges_from_the_fermi_level": {"−1.5 to 0 eV": 0.69, "−0.3 to 0 eV": 0.55, "0 to 0.3 eV": 0.45, "0 to 1.5 eV": 0.63}, "shares_at_the_fermi_level_percent": {"In 5p": 54, "Sr 4d": 23, "Ba 5d": 15, "In 5s": 2, "the rest": 4}, "states_at_the_fermi_level_per_eV_per_atom_of_its_element": {"Ba 5d": 0.52, "Sr 4d": 0.4, "In 5s": 0.021, "In 5p": 0.46}}, "structure": {"cell": {"a": 4.471, "b": 5.011, "c": 21.838}, "sites": [["Ba", "2a", 0, 0, 0], ["Sr", "4j", 0.5, 0, 0.3102], ["In", "4i", 0, 0, 0.4318], ["In", "4j", 0.5, 0, 0.1445]], "relaxed_in": "r²SCAN", "starting_structure": "a calculated one from the Alexandria database"}, "ground_state": {"method": "r²SCAN", "program": "our DFT code", "energy_above_hull_meV_per_atom": 38, "magnetic_order": "none"}, "notes_on_the_results": {"notes": ["Within 1.5 eV of the Fermi level the density of states, per eV and atom and averaged over about 0.1 eV, is highest (0.92) at −0.70 eV. It stays above half of that from −1.88 to +0.08 eV, which reaches beyond those 1.5 eV. Within 1.5 eV of the Fermi level it is lowest (0.45) at +0.15 eV."]}, "run_times": {"this_property": ["Our DFT code, r²SCAN single point with density of states, 2 runs (7 atoms, 8×8×8 k-mesh, 15×15×15 k-mesh for the density of states): 40 to 43 s each on 16 vCPUs (AMD EPYC).", "Of these, the runs added for the analysis of the shells (methods run: r²SCAN) used 11 vCPU-minutes.", "Of these, the runs added for the analysis of the Fermi level (methods run: r²SCAN) used 11 vCPU-minutes.", "A calculation may also rest on runs that weren't added for it."]}}